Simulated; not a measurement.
{"property": "binding of a point defect to a dislocation", "host": "InP", "host_structure": "zinc-blende", "dislocation": "perfect 60° dislocation", "burgers_vector": "1/2⟨110⟩, 4.18 Å long", "line": "⟨110⟩", "glide_plane": "{111}", "core": "P core", "form": "glide set, with a 5/7 ring and a single period (rings as seen along the line)", "defect": "Sn in place of In", "series": ["Substitutes for In, and its vacancy, at the perfect 60° dislocation (P core) in InP, by defect", "Sn in place of In at the dislocations of InP, by dislocation"], "definition": "The defect's energy in the perfect crystal less that at its best place found at the core, each over the same cell without it, so that a positive value means attraction. The defect is defined by the atoms added and removed, and may take any shape. The main value has the Fermi level 63% of the way up each method's own gap, which is about as near to the middle as the clean cores stay neutral in HSE06, and on each side the charge that HSE06 makes stable there, among those found. The cores' own bands keep their filling.", "cell": "A periodic cell of 576 atoms, 16.7 Å long along the line, has two straight dislocations of opposite sign. Each lies 20 Å from the nearest other, and the cell was strained to cancel its mean stress, except along the line. They were begun undissociated, and the cell is too small for widely split partials. The two cores are chemically unlike, and can carry opposite charges, which shifts each one's electrostatic potential. One dislocation takes the defect.", "method": "Plane-wave PAW DFT in our DFT code, at 0 K, with no vibrations or spin–orbit coupling. Every run has a cutoff of 330 eV (the middle of its fade, and below the program's default for many elements) and Gaussian smearing of 0.01 eV. r²SCAN relaxed the structures, at its own lattice. The values in HSE06 and a dielectric-dependent r²SCAN hybrid (10.3% exact exchange, which is 1/ε∞ in r²SCAN) are single points on those. Each supercell's energy follows our DFT code's search for lower electronic states, magnetic ones included. The reference is a perfect supercell of 576 atoms with the same length along the line. Forces are under 0.02 eV/Å, at the k-point (¼, ¼, ¼). Charged cells have Kumagai and Oba's correction, with r²SCAN's static permittivity (a mean of 12.7), and the two cells are aligned by the potential at the atoms farthest from the cores. A charge counts only where our own test finds its carriers bound to the defect, and not spread through the cell or along a core. A carrier that only a hybrid's own relaxation would trap is missed.", "search": "At the core the learned potential PET-MAD made 57 relaxations, from unlike sites and from random leaps. At each charge of the main search another learned potential relaxed 37 starts. DFT relaxed 16 structures: the lowest of those and some sites picked for their strain or bonding, and at other charges its own lowest and some with a bond opened. The perfect crystal was searched likewise, with 3 in DFT.", "known_errors": "This kind of calculation missed its small check against measurements. In Si, r²SCAN binds neutral O 44% and neutral B 90% more strongly than measured, and neutral Au 53% more weakly, though measurements average over sites. A weaker check of sites, mostly against images of nitride alloys, passed with 9 of 10: in eight cases in GaN, AlN and diamond (four from one experiment) r²SCAN puts the solute on the observed side of the core, as its size alone would, and in GaN it picks the dislocation that gathers more Al, but not the one that gathers more Mg. Binding energies in other hosts, and the charge levels, are unchecked. In 15 repeats, a cell with 1.8 times the atoms changed r²SCAN's binding by 0.025 eV (3%) on average, and by up to 0.08 eV (20%) for a charged dopant in GaAs. In 5, a longer line changed it by 0.016 eV (1%) on average. In 29 random cases, two searches from different seeds, one twice as wide and neither with exchanges of atoms, gave main values within 0.05 eV in 25. For a vacancy and an interstitial in SiC they differed by 0.6 and 0.7 eV (19 and 66%). In 6 cases the energy at some charge differed by over 0.1 eV, so the other charges and the levels are less sure. On 67 bindings in 14 semiconductors, r²SCAN in VASP differed by 0.024 eV (2%) on average, and at most by 0.18 eV (43%), for Cu in InP. That leaves out five in which VASP ended in another spin state, and those in which it gave no value. In 58 tests of r²SCAN, PBEsol and RPBE on small cells, these settings gave forces within 0.5% of those at 600 eV with the default cores.", "doubts": ["A charged defect's binding here includes the electrostatic potential of a charged line, which depends on the distance to the other core, and in a real crystal on its screening."], "charge": {"at_the_core": 1, "in_the_perfect_crystal": 1}, "binding_energy_eV": {"r²SCAN": 0.44, "HSE06": 0.46, "dielectric-dependent r²SCAN hybrid": 0.46}, "agreement": "All find attraction. They span 0.02 eV, or 4% of their mean size.", "by_charge": {"+1": {"r²SCAN at the core": "4 P at 2.49–2.54 Å, 0.0 μB", "r²SCAN in the perfect crystal": "4 P at 2.54 Å, 0.0 μB", "binding_eV": {"r²SCAN": 0.44, "HSE06": 0.46}}, "0": {"r²SCAN at the core": "4 P at 2.56–2.72 Å, 1.0 μB, but not stable while the clean core is neutral, so the core itself may hold these carriers", "r²SCAN in the perfect crystal": "leaves electrons in a band"}, "−1": {"r²SCAN at the core": "4 P at 2.63–2.79 Å, 0.0 μB, but not stable while the clean core is neutral, so the core itself may hold these carriers", "r²SCAN in the perfect crystal": "leaves electrons in a band"}}, "charge_levels": {"about": "Transitions between the charges that count, in eV above the perfect crystal's valence edge, so with no shallow, hydrogen-like ones. HSE06 has only the charges that r²SCAN makes stable, or nearly so, in or near its gap, at the core or in the crystal. The core's are given only within the window in which the clean core stays neutral, as judged by the clean array's bands and by opening or forming a bond to trap two carriers, with like trials of one.", "r²SCAN": {"crystal's_gap": 1.03, "in_the_perfect_crystal": "none found", "window": [0.53, 0.89], "at_the_core": "none found", "binding_eV_with_the_Fermi_level_at_the_window's_ends": [0.44, 0.44]}, "HSE06": {"crystal's_gap": 1.36, "in_the_perfect_crystal": "none found", "window": [0.81, 1.2], "at_the_core": "none found", "binding_eV_with_the_Fermi_level_at_the_window's_ends": [0.46, 0.46]}}, "by_place": {"about": "r²SCAN's binding at each unlike place that it relaxed, with the charge +1 there and in the perfect crystal.", "columns": ["x from the core's middle (Å)", "y", "the clean site's volume (% over the crystal's)", "nearest atoms", "binding (eV)"], "rows": [[1.6, -2.5, -6.5, "4 P at 2.49–2.54 Å", 0.44], [-1.7, -2.5, -4.9, "4 P at 2.47–2.58 Å", 0.3], [5.0, -2.3, -2.6, "4 P at 2.48–2.57 Å", 0.19], [-1.9, 1.0, -2.5, "5 P at 2.52–3.12 Å", 0.11], [-8.4, 11.4, 0.0, "4 P at 2.53–2.54 Å", 0.02, "between the dislocations"], [1.3, 4.3, 8.2, "4 P at 2.56–2.66 Å", -0.15]]}, "structures_in_r²SCAN": {"about": "Of the main states. Atoms are given in Å from the guest, with z along the line, and at the core y normal to {111}. The crystal's nearest neighbours are 2.56 Å apart. A Löwdin charge depends on its basis, and suits only a comparison of the two places.", "clean_core": {"period_ang": 4.18, "in_8.35_ang_of_line": {"rings_of_3_4_5_or_7_atoms": {"5": 2, "7": 6}, "atoms_without_their_four_usual_neighbours": {"P bonded to 2 In and 1 P": 2, "P bonded to 3 In and 1 P": 2}}, "shortest_and_longest_bonds_ang": {"In–P": [2.49, 2.72], "P–P": [2.21, 2.21]}, "least_and_greatest_bond_angle_deg": [83, 136]}, "at_the_core": {"ang_from_the_core's_middle": 2.9, "side": "the extra half-plane's (compressed)", "clean_site's_Voronoi_volume_percent_over_the_crystal's": -6.5, "clean_site's_neighbours": {"P": 4}, "electron's_potential_energy_at_the_clean_site_over_the_far_atoms'_eV": 0.39, "nearest_atoms": "4 P at 2.49–2.54 Å", "ang_off_its_site": 0.06, "host_atoms_that_moved_over_0.3_bonds": 0, "Lowdin_charge_e": 0.58, "moment_added_to_the_cell_muB": 0.0, "charge_correction_eV": 0.06, "atoms": ["Sn 0.00 0.00 0.00", "P -2.25 -1.00 0.35", "P 1.17 -0.81 2.07", "P -0.61 2.44 -0.20", "P 1.16 -0.85 -2.09", "In -3.29 -0.04 -1.72", "P -2.53 2.40 -1.31", "In 3.47 0.15 1.67", "In 1.54 3.41 -1.15", "P 2.87 2.59 1.06", "In -3.28 -0.01 2.50", "In 1.31 -3.37 2.06", "In -2.21 -3.52 0.20", "In 0.00 0.07 -4.17", "In 1.31 -3.39 -2.10", "In -0.01 0.08 4.21", "In 3.46 0.15 -2.48", "P -2.52 2.43 2.84", "P -2.25 -0.99 -3.82"]}, "in_the_perfect_crystal": {"nearest_atoms": "4 P at 2.54 Å", "ang_off_its_site": 0.0, "host_atoms_that_moved_over_0.3_bonds": 0, "Lowdin_charge_e": 0.59, "moment_added_to_the_cell_muB": 0.0, "charge_correction_eV": 0.06, "atoms": ["Sn 0.00 0.00 0.00", "P -2.39 -0.85 0.00", "P 0.00 2.54 0.00", "P 1.20 -0.85 2.07", "P 1.20 -0.85 -2.07", "In -3.62 0.02 -2.12", "In 1.20 -3.44 -2.08", "In 3.64 0.02 -2.08", "In 3.64 0.02 2.08", "In 1.20 -3.44 2.08", "In -3.62 0.02 2.12", "In -1.22 3.41 2.12", "In -1.22 3.41 -2.12", "In -2.40 -3.44 0.00", "In 2.45 3.41 0.00", "In -0.02 0.02 4.20", "In -0.02 0.02 -4.20"]}}, "run_times": ["r²SCAN relaxation of the host alone in the dipole's cell, with a search for lower electronic states, in our DFT code (576 atoms): 53 s on one H200.", "a search of a defect's sites and shapes, with the learned potential PET-MAD, 2 runs (576 atoms): 217 to 229 s each on 16 vCPUs (AMD EPYC).", "r²SCAN relaxation of the defect in the dipole's cell, with a search for lower electronic states, in our DFT code, 16 runs (576 atoms): 49 to 230 s each on one H100.", "relaxations with a learned potential, and not DFT, 6 runs (576 atoms): 5 to 11 s each on one shared H100.", "HSE06 single point of the defect in the dipole's cell, with a search for lower electronic states, in our DFT code, 2 runs (576 atoms): 119 to 129 s each on one H100.", "HSE06 single point of the host alone in the dipole's cell, with a search for lower electronic states, in our DFT code (576 atoms): 116 s on one H100.", "r²SCAN relaxation of carriers that the clean core traps, in the dipole's cell, with a search for lower electronic states, in our DFT code (576 atoms): 379 s on one H200.", "HSE06 single point of carriers that the clean core traps, in the dipole's cell, with a search for lower electronic states, in our DFT code (576 atoms): 240 s on one H200.", "r²SCAN relaxation of carriers that the clean core traps, in the dipole's cell, with a search for lower electronic states, in our DFT code, 7 runs (576 atoms): 55 to 415 s each on one H100.", "r²SCAN relaxation of the host after the guest has left, in the dipole's cell, with a search for lower electronic states, in our DFT code (576 atoms): 72 s on one H100.", "HSE06 single point of carriers that the clean core traps, in the dipole's cell, with a search for lower electronic states, in our DFT code, 2 runs (576 atoms): 127 to 142 s each on one H100.", "dielectric-dependent r²SCAN hybrid single point of the defect in the dipole's cell, with a search for lower electronic states, in our DFT code (576 atoms): 161 s on one H100.", "dielectric-dependent r²SCAN hybrid single point of the host alone in the dipole's cell, with a search for lower electronic states, in our DFT code (576 atoms): 153 s on one H100.", "r²SCAN relaxation of the host alone in the perfect supercell, with a search for lower electronic states, in our DFT code (576 atoms): 46 s on one H100.", "r²SCAN relaxation of the defect in the perfect supercell, with a search for lower electronic states, in our DFT code, 3 runs (576 atoms): 51 to 76 s each on one H100.", "HSE06 single point of the defect in the perfect supercell, with a search for lower electronic states, in our DFT code (576 atoms): 124 s on one H100.", "HSE06 single point of the host alone in the perfect supercell, with a search for lower electronic states, in our DFT code (576 atoms): 111 s on one H200.", "dielectric-dependent r²SCAN hybrid single point of the defect in the perfect supercell, with a search for lower electronic states, in our DFT code (576 atoms): 165 s on one H100.", "dielectric-dependent r²SCAN hybrid single point of the host alone in the perfect supercell, with a search for lower electronic states, in our DFT code (576 atoms): 148 s on one H200."]}